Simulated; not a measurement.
{"formula": "CaPd5Sb2", "space_group": "Immm", "property": "orbital make-up of the electronic states", "method": {"name": "r²SCAN, with Löwdin's projections of the states", "program": "our DFT code", "known_error": "In our tests on 61 crystals, our DFT code and VASP agreed within 0.05 eV on a centre and 1 point on a share nine times in ten, but another choice of orbitals often changes a share by 10 to 60% of itself, and typically moves a centre by 0.1 eV, or by 0.3 for an early metal's d and 0.7 for a metal's p."}, "notes": ["Our DFT code projects the states on free atoms' orbitals, made orthogonal by Löwdin's method, and our own script averages over energy, so counts and shares are approximate.", "A shell's centre is the mean energy of the middle 80% of its filled states, over all its element's atoms, and its marks are the means around their 10% and 90% points. Its count includes its share of the bonds, so a formally empty shell has one too.", "Energies are from the Fermi level, and states are counted down to −12 eV, or −17 for Sb 5s and Sb 5p. A shell may have gaps between its marks, so its centre is a mean and needn't be a level. Weight in a distant band can pull a mark far out, and the centre too.", "Densities of states are of both spins, and are converged to about 5%, except beside narrow peaks and in dips. Those at the Fermi level are averaged over about 0.1 eV, so beside a steep edge they take in its tail.", "The rest of the states lies in shells that aren't named, such as most elements' outer s, or in no orbital, as between the atoms. Most metals' empty p shells aren't projected on, so their neighbours' counts and shares take in part of that weight.", "The empty d shell of Ca is projected on for the shares, and not for the counts.", "The d shell of Ca is wide enough to take in part of the neighbours' states, so its weight at the Fermi level can be too high.", "These states are calculated without spin–orbit coupling, which would split Sb 5p."], "structure": {"cell": {"a": 4.062, "b": 7.418, "c": 10.369}, "sites": [["Ca", "2a", 0, 0, 0], ["Pd", "2d", 0.5, 0, 0.5], ["Pd", "8l", 0, 0.1904, 0.3619], ["Sb", "4j", 0.5, 0, 0.2496]], "relaxed_in": "r²SCAN", "starting_structure": "a calculated one from the Alexandria database"}, "values": {"filled_shells": {"Pd 4d": {"electrons_per_atom": 9.4, "centre_eV": -3.0, "lower_mark_eV": -4.8, "upper_mark_eV": -1.4}, "Sb 5s": {"electrons_per_atom": 1.6, "centre_eV": -10.21, "lower_mark_eV": -11.2, "upper_mark_eV": -3.5}, "Sb 5p": {"electrons_per_atom": 3.5, "centre_eV": -4.05, "lower_mark_eV": -5.9, "upper_mark_eV": -0.6}}, "states_at_the_fermi_level_per_eV_per_atom": 0.6, "mean_states_per_eV_per_atom_in_ranges_from_the_fermi_level": {"−1.5 to 0 eV": 0.59, "−0.3 to 0 eV": 0.53, "0 to 0.3 eV": 0.48, "0 to 1.5 eV": 0.4}, "shares_at_the_fermi_level_percent": {"Pd 4d": 47, "Sb 5p": 31, "Ca 3d": 7, "Sb 5s": 2, "the rest": 14}, "states_at_the_fermi_level_per_eV_per_atom_of_its_element": {"Ca 3d": 0.33, "Pd 4d": 0.45, "Sb 5s": 0.05, "Sb 5p": 0.73}}, "ground_state": {"method": "r²SCAN", "program": "our DFT code", "energy_above_hull_meV_per_atom": 90, "magnetic_order": "none"}, "notes_on_the_results": {"notes": ["Within 1.5 eV of the Fermi level the density of states, per eV and atom and averaged over about 0.1 eV, is highest (1.29) at the lower end of that range. Within 1.5 eV of the Fermi level it is lowest (0.31) at +1.20 eV."]}, "run_times": {"this_property": ["Our DFT code, r²SCAN single point with density of states, 2 runs (8 atoms, 10×10×10 k-mesh, 18×18×18 k-mesh for the density of states): 55 to 59 s each on 16 vCPUs (AMD EPYC).", "Of these, the runs added for the analysis of the shells (methods run: r²SCAN) used 15 vCPU-minutes.", "Of these, the runs added for the analysis of the Fermi level (methods run: r²SCAN) used 16 vCPU-minutes.", "A calculation may also rest on runs that weren't added for it."]}}